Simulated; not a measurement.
{"formula": "Hf2ZnAl3", "space_group": "P6_3/mmc", "property": "optical response and colour of a metal", "method": {"name": "r²SCAN", "program": "our DFT code", "known_error": "In our tests on 21 metals, its reflectance near 633 nm missed the measured one by 4 percentage points in the median, but by 19 to 28 in copper, TiN and AuAl₂, and in an earlier test by 38 in VN."}, "notes": ["The spectrum is that of independent particles, without local fields or spin–orbit coupling. The free electrons' damping isn't calculated, but taken as 0.1 eV. The transitions between bands are smeared by 0.1 eV, and their lifetimes, which would smooth peaks and dips, are left out.", "A reflectance is a flat surface's at normal incidence, and the colour is that of its mirror reflection in daylight. They and ε are means over polarisations. The film is free-standing and has that mean ε, and the sunlight is AM1.5G. The sphere is far smaller than the wavelength, and a value for a range is a mean over photon energy.", "The lowest plasmon is taken as the first energy at which ε₁ rises through zero with an ε₂ under 2, or under 5 if that zero is sharp. The strongest peak of energy loss can lie far higher. Over 8 eV ε₁ often grazes zero, so the plasmon can be many eV wide, and another zero could have counted. Its energy hasn't been tested against measurement."], "structure": {"cell": {"a": 5.248, "c": 8.457}, "sites": [["Hf", "4f", "1/3", "2/3", 0.0683], ["Zn", "2a", 0, 0, 0], ["Al", "6h", 0.8295, 0.659, 0.25]], "relaxed_in": "r²SCAN", "starting_structure": "a calculated one from the Alexandria database"}, "values": {"unscreened_plasma_energy_of_free_electrons_eV": 3.01, "least_unscreened_plasma_energy_over_polarisations_eV": 2.79, "polarisation_of_plasmon_and_onset": "along c", "lowest_plasmon_eV": 16.83, "interband_onset_eV": null, "reflectance_percent": {"450 nm": 53, "550 nm": 53, "633 nm": 55, "650 nm": 56}, "permittivity_at_633_nm": {"ε1": 3.7, "ε2": 24}, "interband_ε2": {"0.5 eV": 45, "0.75 eV": 47, "1 eV": 30, "1.25 eV": 34, "1.5 eV": 32, "2 eV": 24, "3 eV": 19, "5 eV": 11}, "colour_CIELAB": {"L*": 78, "a*": 2, "b*": 0, "C*": 2}, "sunlight_absorbed_by_an_opaque_piece_percent": 43, "daylight_through_a_10_nm_film_percent": 20, "width_of_hyperbolic_range_eV": 0.0, "absorption_of_a_small_sphere_in_water_um2_per_um3": {"400 to 700 nm": 11, "700 to 1350 nm": 4.1}, "mean_interband_ε2_from_800_to_2500_nm": 37}, "ground_state": {"method": "r²SCAN", "program": "our DFT code", "energy_above_hull_meV_per_atom": 20, "magnetic_order": "none"}, "repeats": [{"of": "a metal's optical spectrum", "report": ["Where the record gives no value, any figure that this repeat has for it isn't a value either.", "Optical spectrum by independent particles, in VASP with r²SCAN, on the structure that r²SCAN relaxed in our DFT code, without local fields or spin–orbit coupling. It takes from our DFT code what the highest bands add to ε₁. The free electrons' damping isn't calculated, but taken as 0.1 eV. VASP smears the transitions by 0.23 eV, against 0.1 in our DFT code, so more of the lowest ones' absorption can show at 0.5 eV.", "The free electrons' plasma energy is 2.94 eV (2.9 across c and 3.1 along c). The mean ε₁ first rises through zero at 0.48 eV, but with an ε₂ of 61 that is too damped to count as a plasmon. The lowest zero that is sharp, or has little loss, is the plasmon at 16.45 eV.", "The transitions between bands give a mean ε₂ of 52 at 0.5 eV, 33 at 1 eV, 24 at 2 eV, 19 at 3 eV and 11 at 5 eV. It is already over 1 at 0.3 eV, the lowest energy that is looked at, so no onset is given. A clear window, in which it stays under 1 just above the plasmon, is looked for only where the plasmon lies under 5 eV.", "At 633 nm (1.96 eV) the mean ε is 4.3 + 24i, which carries no surface plasmon at this wavelength, so that the quality −ε₁/ε₂ counts as 0, and a flat surface reflects 55%, as a mean over polarisations. By axis, ε is 7.9 + 25i across c and −2.8 + 22i along c. By axis it reflects 53% across c and 58% along c, a contrast of 5 points.", "It reflects 53% at 450 nm, 53% at 550 nm and 55% at 650 nm. In daylight that is a lightness L* of 78, with a* = 1 (red is positive and green negative) and b* = 0 (yellow is positive and blue negative), for a chroma of 1.", "An opaque piece absorbs 44% of sunlight (AM1.5G), and a free film 10 nm thick, with its ε averaged over directions, would pass 20% of daylight.", "A sphere of it in water, far smaller than the wavelength, has a cross-section for absorption, in μm² for each μm³, of 11 from 400 to 700 nm and 4.2 from 700 to 1350 nm, as means over photon energy. It has no strong, clear peak between 0.5 and 5 eV, but rises to 50 by 5 eV. The sphere's plasmon needs ε₁ near −3.5 and a small ε₂.", "From 800 to 2500 nm the transitions between bands give a mean ε₂ of 37. Within that range their ε₂ is 52 at 0.5 eV, 43 at 0.75 eV, 33 at 1 eV, 32 at 1.25 eV and 30 at 1.5 eV.", "From 1.52 eV to 2.19 eV, ε₁ is negative for one polarisation and positive for another, and that is the widest of several such stretches. But to count as hyperbolic it has to be larger in size than ε₂ in both, and no such range is 0.05 eV wide. Within that stretch it comes nearest at 1.90 eV, where ε is 8.2 + 25i across c and −3.1 + 24i along c.", "These values are from the mean of the spectra on several k-meshes, whose plasma energies are 2.9, 3.0 and 3.0 eV."]}], "notes_on_the_results": {"notes": ["The free electrons' plasma energy is 3.01 eV (2.8 across c and 3.4 along c). The plasmon is given for light polarised along c, where the crystal conducts best. That polarisation's ε₁ first rises through zero at 0.57 eV, but with an ε₂ of 51 that is too damped to count as a plasmon. The lowest zero that is sharp, or has little loss, is the plasmon at 16.83 eV.", "For light polarised along c, the ε₂ of the transitions between bands is already over 1 at 0.3 eV, the lowest energy that is looked at, so no onset is given. A clear window, in which it stays under 1 just above the plasmon, is looked for only where the plasmon lies under 5 eV.", "At 633 nm, by axis, ε is 7.4 + 25i across c and −3.8 + 23i along c. Depending on the polarisation, it reflects 54% across c and 59% along c, a contrast of 5 points.", "The absorption of a small sphere of it in water has no strong, clear peak between 0.5 and 5 eV, but rises to 49 μm² per μm³ by 5 eV. The sphere's plasmon needs ε₁ near −3.5 and a small ε₂.", "From 1.51 eV to 2.27 eV, ε₁ is negative for one polarisation and positive for another, and that is the widest of several such stretches. But to count as hyperbolic it has to be larger in size than ε₂ in both, and no such range is 0.05 eV wide. Within that stretch it comes nearest at 1.72 eV, where ε is 9.0 + 25i across c and −6.1 + 29i along c.", "The remaining notes are on the crystal's structure and ground state.", "The crystal lies 20 meV per atom above another structure of this formula, one from the Materials Project in space group R-3m."]}, "run_times": {"this_property": ["Our DFT code, r²SCAN single point with independent-particle optics (12 atoms, 405 k-points, 155 bands, k·p interpolation between the k-points): 72 s on 4 vCPUs (AMD EPYC)."]}}